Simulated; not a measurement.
{"formula": "Ca2Au7Ga", "space_group": "P-4m2", "property": "plasma frequency and Fermi velocity", "method": {"name": "r²SCAN", "program": "The DFT code and BoltzTraP2 26.3.1", "known_error": "In our tests on 28 metals, its plasma frequencies missed the measured ones by 13% in the median and were mostly too high, most of all in the magnets Fe and FeSn, at 1.7 and 2.6 times the measured."}, "notes": ["BoltzTraP2 interpolated the bands from 266 irreducible k-points. The sums over the Fermi surface are at 300 K, without spin–orbit coupling. The plasma frequency is Drude's, unscreened. All electrons are taken to have one mean free path λ, which isn't calculated. Correlations that make electrons heavier are left out."], "values": {"plasma_frequency_eV": 4.5, "rms_fermi_velocity_1e5_m_per_s": 7.63, "resistivity_times_mean_free_path_1e-16_ohm_m2": 19.4, "lowest_plasma_frequency_eV": 4.41, "highest_plasma_frequency_eV": 4.68, "resistivity_times_mean_free_path_along_best_axis_1e-16_ohm_m2": 17.6, "resistivity_times_mean_free_path_along_worst_axis_1e-16_ohm_m2": 20.4}, "structure": {"cell": {"a": 3.972, "c": 13.284}, "sites": [["Ca", "2g", 0, 0.5, 0.2485], ["Au", "1a", 0, 0, 0], ["Au", "1b", 0.5, 0.5, 0], ["Au", "1c", 0.5, 0.5, 0.5], ["Au", "2g", 0, 0.5, 0.6457], ["Au", "2g", 0, 0.5, 0.8478], ["Ga", "1d", 0, 0, 0.5]], "relaxed_in": "r²SCAN", "starting_structure": "a calculated one from the Alexandria database"}, "ground_state": {"method": "r²SCAN", "program": "dft", "energy_above_hull_meV_per_atom": 75, "magnetic_order": "none"}, "notes_on_the_results": {"notes": ["The plasma frequency is 4.41 eV in the ab plane and 4.68 along c, with a root mean square of 4.50. On their own k-mesh, these sums have 0.28 states per eV and atom at the Fermi level.", "The resistivity times λ is 20.4 × 10⁻¹⁶ Ω m² in the ab plane and 17.6 along c, with a harmonic mean of 19.4."]}, "run_times": {"this_property": ["r²SCAN single point with band energies (10 atoms, 196 k-points, bands at 56 k-points): 65 s on 4 vCPUs (Intel Xeon).", "r²SCAN single point with band energies, 4 runs (10 atoms, 196 k-points): from 19 s (bands at 110 k-points) to 37 s (bands at 320 k-points) on 16 vCPUs, summing to 1.9 min.", "BoltzTraP2, band interpolation and Boltzmann transport, 3 runs (10 atoms, 7 bands): from 8 s (56 irreducible k-points) to 12 s (266 irreducible k-points) on 4 vCPUs (Intel Xeon), summing to 31 s.", "Together these used 37 vCPU-minutes."]}}